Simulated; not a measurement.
{"formula": "Cs2AmO4", "space_group": "I4/mmm", "property": "electric field gradients and quadrupole couplings", "method": {"name": "r²SCAN", "program": "dft", "known_error": "In our tests on 74 crystals, none a known magnet or with a U, 83 quadrupole couplings lay typically 10% from the measured ones, but small ones can be far off, and in four salts with nearly degenerate d orbitals Fe's Mössbauer splittings were mostly 1.6 to 3 times too large."}, "notes": ["The gradients are for atoms at rest. Vzz is the tensor's principal value of largest size. A coupling is the size of eQVzz/h, for the isotope's tabulated quadrupole moment Q (Stone, IAEA, INDC(NDS)-0833, 2021). A site's number counts its element's sites in the structure's order.", "Spin–orbit coupling is left out, which can move the gradients at and beside Am. In our tests it moved some heavy elements' by next to nothing, and Bi's in Bi₂Se₃ by over half.", "The remaining notes are on the crystal's structure and ground state.", "Rough estimates, from structures that learned potentials relaxed, put some other structures of this formula higher, and DFT didn't calculate them.", "Nearly all the compounds of Am from which the hull is built are copies of like elements' compounds, so a missing competing phase is likelier than usual.", "A partly filled 5f shell has several states in r²SCAN, and a calculation can end in one that is up to 0.1 eV per atom above the lowest, with another gap and another ranking of the magnetic orders. In our tests against measurement, r²SCAN bound trivalent americium too weakly, by about 0.8 eV for each Am atom, and tetravalent by 0.4. So it can make americium divalent where it really isn't.", "r²SCAN puts the filled 5f levels of americium too high and the empty ones too low, so the real gap may be much wider than r²SCAN's, as it was by 1.5 to 2 eV in our tests of three dioxides.", "r²SCAN can choose the wrong magnetic order, or give one to a crystal that really has none."], "caution": "Some of these results are doubtful; see the notes after them.", "values": {"sites": {"Cs": {"Vzz_1e21_V_per_m2": 0.168, "asymmetry": 0.96, "isotope": "133Cs", "quadrupole_coupling_size_MHz": 0.014, "highest_NQR_line_MHz": 0.003}, "Am": {"Vzz_1e21_V_per_m2": null}, "O1": {"Vzz_1e21_V_per_m2": 7.62, "asymmetry": 0.38, "isotope": "17O", "quadrupole_coupling_size_MHz": 4.72, "highest_NQR_line_MHz": 1.38}, "O2": {"Vzz_1e21_V_per_m2": 5.46, "asymmetry": 0.25, "Vzz_axis": "along c (towards a neighbouring Am)", "isotope": "17O", "quadrupole_coupling_size_MHz": 3.38, "highest_NQR_line_MHz": 1.0}}}, "structure": {"cell": {"a": 4.406, "c": 14.743}, "sites": [["Cs", "4e", 0, 0, 0.3496], ["Am", "2a", 0, 0, 0], ["O", "4c", 0, 0.5, 0], ["O", "4e", 0, 0, 0.1269]], "relaxed_in": "r²SCAN", "starting_structure": "a guess, made by putting other elements into another crystal's structure, with its cell estimated from like compounds, by learned potentials and a fit to DFT's volumes"}, "ground_state": {"method": "r²SCAN", "program": "dft", "energy_above_hull_meV_per_atom": 0, "magnetic_order": "antiferromagnetic"}, "notes_on_the_results": {"notes": ["In 10²¹ V/m², Vzz comes out as +79.6 (asymmetry 0.08) at Am. That isn't given as a value, since the f shell may be partly filled, and this calculation can't be relied on for which of its orbitals are filled.", "By Löwdin's projections, O1's p orbital along the axis of Vzz holds 1.45 electrons, and the two across it 1.67 each on average; O2's p orbital along the axis of Vzz holds 1.43 electrons, and the two across it 1.58 each on average. These counts move charge from anions to cations, so they compare only between sites with like neighbours, and to about 0.03 electron. In our tests such counts followed large changes of a gradient, but not always those of about 10%.", "The gradients are those of the magnetic state, whose order, uneven filling of the orbitals or slight distortion can give a site a gradient or an asymmetry that the structure's symmetry forbids. Where it makes a site's atoms differ, the largest is given. Vzz runs from −6.63 to +7.62 at O1. An NQR line leaves out the hyperfine field of that order, which would split it.", "Where the asymmetry is near 1, Vzz's sign and axis say little.", "The remaining notes are on the crystal's structure and ground state.", "The ground state's moments on americium are the spins alone, without the orbital moments that spin–orbit coupling brings. The real moments on americium, and their order, may be quite different, or they may vanish."]}, "run_times": {"this_property": ["r²SCAN single point with electric field gradients (14 atoms, 144 k-points, spin-polarised): 32 s on 16 vCPUs (Intel Xeon).", "r²SCAN single point (14 atoms, 144 k-points, spin-polarised): 22 s on 16 vCPUs (Intel Xeon).", "Together these used 14 vCPU-minutes."]}}